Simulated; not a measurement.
{"formula": "KYPuCl6", "space_group": "P-31c", "property": "band gap", "method": {"name": "HSE06, without phonons or spin–orbit coupling", "program": "dft", "known_error": "We have no test on such magnets, and in our tests on four magnetic dioxides of actinides HSE06 missed the measured gap by 0.3 eV on average."}, "notes": ["Spin–orbit coupling, which is left out, splits the 5f bands of plutonium, and may change this gap markedly.", "HSE06 with spin–orbit coupling isn't set up here for magnets.", "The remaining notes are on the crystal's structure and ground state.", "A partly filled 5f shell has several states in r²SCAN, and a calculation can end in one that is up to 0.1 eV per atom above the lowest, with another gap and another ranking of the magnetic orders.", "r²SCAN puts the filled 5f levels of plutonium too high and the empty ones too low, so the real gap may be much wider than r²SCAN's, as it was by 1.5 to 2 eV in our tests of three dioxides.", "The ground state's two gaps alone don't show whether spin–orbit coupling has inverted the bands.", "r²SCAN+rVV10 can choose the wrong magnetic order, or give one to a crystal that really has none."], "caution": "The crystal's structure or ground state is in some doubt; see the notes after the results.", "values": {"band_gap_eV": 1.72, "gap_type": "direct", "valence_top_at": "M", "conduction_bottom_at": "M", "least_direct_gap_eV": 1.72, "band_gap_with_spin_orbit_eV": null}, "structure": {"cell": {"a": 7.172, "c": 12.645}, "sites": [["K", "2b", 0, 0, 0], ["Y", "2c", "1/3", "2/3", 0.25], ["Pu", "2d", "2/3", "1/3", 0.25], ["Cl", "12i", 0.0201, 0.3734, 0.1307]], "relaxed_in": "r²SCAN+rVV10", "starting_structure": "a calculated one from the Alexandria database"}, "ground_state": {"method": "r²SCAN+rVV10", "program": "dft", "energy_above_hull_meV_per_atom": 58, "band_gap_eV": 0.65, "band_gap_with_spin_orbit_eV": 0.4, "magnetic_order": "ferromagnetic", "kind_of_order_is_decided_in_this_method": false}, "notes_on_the_results": {"notes": ["Both edges belong to the majority spin.", "The valence bands are as high at Γ, to within 0.01 eV.", "The remaining notes are on the crystal's structure and ground state.", "The ground state's moments on plutonium are the spins alone, without the orbital moments that spin–orbit coupling brings. The real moments on plutonium, and their order, may be quite different, or they may vanish.", "The magnetic order is undecided, since the lowest states are too close to rank with confidence. The spins lie 7.2 Å or more apart and hardly couple, so they would be paramagnetic at all but the lowest temperatures."]}, "run_times": {"this_property": ["HSE06 single point with band energies (18 atoms, 18 k-points, bands at 2 k-points, spin-polarised): 5.2 min on 16 vCPUs (Intel Xeon).", "HSE06 single point with band energies (18 atoms, 18 k-points, bands at 2 k-points, spin-polarised): 2.4 min on 32 vCPUs (Intel Xeon).", "PBEsol+U single point, 2 runs (18 atoms, 2×2×2 k-mesh, spin-polarised): 25 to 28 s each on 4 vCPUs (Intel Xeon).", "PBEsol+U search for the lowest filling of the orbitals (18 atoms, 2×2×2 k-mesh, spin-polarised, light settings): 64 s on 4 vCPUs (Intel Xeon).", "Together these used 2.8 vCPU-hours."]}}